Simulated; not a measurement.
{"formula": "TiNbRhAu", "space_group": "P4mm", "property": "Mössbauer parameters", "of": {"nucleus": "197Au"}, "method": {"name": "r²SCAN", "program": "dft", "known_error": "Those of linear gold(I) were 11 to 38% too small, and those of square-planar gold(III) up to 1.9 mm/s off, most of all where the measured one is near zero. These runs use the DFT code's usual PAW data, as the ground state did."}, "notes": ["The hyperfine field rests on the calculated magnetic order, leaves out its orbital and dipolar parts, which can be as large, and isn't given as a value. It has hardly been tested at this nucleus, and may be several times off.", "Spin–orbit coupling is left out, which can move the gradients at and beside Au. In our tests it moved some heavy elements' by next to nothing, and Bi's in Bi₂Se₃ by over half.", "The gradients are those of the magnetic state, whose order, uneven filling of the orbitals or slight distortion can give a site a gradient or an asymmetry that the structure's symmetry forbids.", "The line was fitted to shifts from −1.47 to +2.45 mm/s, so one outside that range may be further off."], "caution": "The crystal's structure or ground state is in some doubt; see the notes after the results.", "values": {"sites": {"Au": {"isomer_shift_mm_per_s": null, "quadrupole_splitting_mm_per_s": -1.52, "Vzz_1e21_V_per_m2": -14.3, "asymmetry": 0, "Vzz_axis": "along c", "contact_hyperfine_field_T": null}}}, "structure": {"cell": {"a": 2.865, "c": 7.861}, "sites": [["Ti", "1a", 0, 0, 0], ["Nb", "1a", 0, 0, 0.4643], ["Rh", "1b", 0.5, 0.5, 0.2207], ["Au", "1b", 0.5, 0.5, 0.7373]], "relaxed_in": "r²SCAN", "starting_structure": "a calculated one from the Alexandria database"}, "ground_state": {"method": "r²SCAN", "program": "dft", "energy_above_hull_meV_per_atom": 92, "magnetic_order": "ferromagnetic", "kind_of_order_is_decided_in_this_method": false}, "notes_on_the_results": {"notes": ["The parameters are for atoms at rest. Velocities are for the γ ray of 77.3 keV. The splitting has the sign of eQVzz, for the ground level's tabulated quadrupole moment Q of +547 mb (Stone, IAEA, INDC(NDS)-0833, 2021).", "At Au the isomer shift comes out as +4.00 mm/s.", "At Au the calculation gives a contact hyperfine field of −15.3 T, counted as positive along the crystal's net spin moment.", "By Löwdin's projections in the DFT code, Au's d orbitals hold 9.57 electrons, and dxy + dx²−y² − (dxz + dyz)/2 − dz² is +0.04, with z along the axis of Vzz. These counts move charge from anions to cations, so they compare only between sites with like neighbours, and to about 0.03 electron. A positive imbalance makes Vzz more positive, but uneven p orbitals, which aren't counted, often outweigh it.", "The isomer shift is against a source in Pt, from the density at the nucleus by a straight line that is fitted to the measured shifts of 12 sites. It misses those by nearly a fifth of their range, so the shift isn't given as a value.", "The remaining notes are on the crystal's structure and ground state.", "The magnetic order is undecided, since the lowest states are too close to rank with confidence. DFT often gives a metal weak moments that the real one lacks, so this one's may not be real."]}, "run_times": {"this_property": ["r²SCAN single point with electric field gradients (4 atoms, 15,680 k-points, spin-polarised): 2.5 min on 16 vCPUs (Intel Xeon).", "r²SCAN single point with electric field gradients on a coarser k-mesh as a check (4 atoms, 6,174 k-points, spin-polarised): 4.5 min on 4 vCPUs (Intel Xeon).", "r²SCAN single point (4 atoms, 3,456 k-points, spin-polarised): 89 s on 4 vCPUs (AMD EPYC).", "Together these used 63 vCPU-minutes."]}}